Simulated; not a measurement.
{"subject": "Segregation of Cl in place of Ru to the coincidence interface of RuAl(110) with Ti-terminated TiN(111)", "series": ["Guests in place of Ru at the coincidence interface of RuAl(110) with Ti-terminated TiN(111), in which the guest changes", "Cl in place of Ru at the interfaces of RuAl (CsCl type), in which the other material or the faces that meet changes"], "method": "Plane-wave PAW r²SCAN, at a cutoff of 510 eV, with no spin–orbit coupling, zero-point energy or entropy. The periodic cell has 303 sites and one guest for every 1.64 nm² of the interface, 8.9 Å from its images. Its size is fixed, and its second interface, whose atoms are held, is 12.9 Å away across the RuAl. The learned potential PET-MAD proposed forms at the interface from 101 starts. r²SCAN relaxed 8 of those forms, mostly the likeliest to be lowest. The perfect crystal, in a cell of 128 sites, was searched likewise. Throughout, the perfect crystal included, the guest replaces one Ru atom. It may prefer another sort of site, which isn't compared here. A guest beside a vacancy wasn't tried, and a large one may lie lower there. Nor was it tried on the sites of the TiN or inside that, where it may lie lower. Relaxations ran to 0.015 eV/Å, looser than the program's default, on 3 k-points with a Gaussian smearing of 0.25 eV. Each energy is a single point on 17 k-points, at a smearing of 0.15 eV, with a search for lower electronic states, extrapolated to no smearing. In those the program solves a few k-points and interpolates to the rest, which isn't its default, and the search's trials take a coarser mesh. The other cells' meshes are about as dense. The other methods are such single points on r²SCAN's lowest structures, scaled to their own volume of RuAl: PBEsol (480 eV, lengths × 0.9975) and RPBE (480 eV, lengths × 1.0131). Neighbours are an element's atoms up to 1.25 times as far as its nearest. A segregation energy is a form's energy less that of the guest's lowest form in the perfect crystal, so a negative one means that the interface binds it. Whether the guest would dissolve or precipitate isn't tested.", "known_errors": "In our tests on 6 cases at interfaces, twice the area moved the lowest segregation energy by 0.04 eV on average (8% of the mean size, and at most 0.11 eV), and the change in the work of separation by 0.07 eV on average (8% of the mean size, and at most 0.18 eV). Harder searches on other potentials found a form over 0.05 eV lower, in the bulk or at the interface, in none of 20 random cases, and on the faces in 4 of 20. None of those tests had a compound wire or SiO2. ", "lab_check": "Too few measurements could be compared to pass or fail our segregation energies at interfaces. Against the only one, a loosely measured enthalpy at Al's interface with Al₂O₃, r²SCAN bound the guest too weakly, by 57% of the measured size.", "clean_interface": {"method": "r²SCAN", "surface_cells_of_wire_and_partner": [13, 21], "angle_between_their_shortest_lattice_vectors_deg": 11.3, "wire_strain_percent": 0, "partner_principal_strains_percent": [1.7, -1.2], "wire_thickness_A": 12.9, "partner_thickness_A": 9.5, "wire_atoms_in_a_full_layer": 26, "wire_atoms_added_at_the_interface": 0, "wires_outer_layers": [{"atoms": 26, "spacing_from_the_partners_first_layer_A": 2.29}], "pairs_across_the_interface": {"Al-N": {"shortest_A": 3.57}, "Al-Ti": {"shortest_A": 2.63, "within_3.37_A": {"pairs_per_nm2": 20.8, "mean_A": 2.97}}, "Ru-N": {"shortest_A": 3.34}, "Ru-Ti": {"shortest_A": 2.37, "within_3.67_A": {"pairs_per_nm2": 28.1, "mean_A": 2.94}}}, "work_of_separation_J_m2": 4.7, "work_of_parting_one_layer_within_the_wire_J_m2": 4.18, "found_by": "learned potentials' searches over translations and the number of the wire's formula units, with the lowest forms relaxed in r²SCAN. The orientation and termination were chosen, and the interface was kept sharp."}, "in_the_perfect_crystal": [{"form": "in place of Ru", "r²SCAN": {"site_without_the_guest": {"neighbours": "8 Al at a mean 2.58 Å and 6 Ru at a mean 2.98 Å", "Voronoi_volume_A3": 13.3}, "guest_off_that_site_A": 0.55, "guest_to_neighbours_A": {"Al": [2.36, 2.66, 2.66, 2.68, 2.94], "Ru": [2.63, 2.65, 2.65]}, "guest_Voronoi_volume_A3": 14.9, "largest_move_of_the_host_A": 0.32, "guest_Bader_charge_e": -0.89, "guest_Hirshfeld_moment_muB": 0.0}, "PBEsol": {"guest_Hirshfeld_moment_muB": 0.0}, "RPBE": {"guest_Hirshfeld_moment_muB": 0.0}}], "at_the_interface": [{"form": "in place of Ru, 0.4 Å from the plane (the roomiest site)", "such_places_per_nm2": 0.61, "r²SCAN": {"site_without_the_guest": {"neighbours": "2 Ti at a mean 2.58 Å, 6 Al at a mean 2.65 Å and 4 Ru at a mean 3.11 Å", "Voronoi_volume_A3": 14.6}, "guest_off_that_site_A": 0.8, "guest_to_neighbours_A": {"Ti": [2.39, 2.41, 2.52], "Ru": [2.56], "Al": [2.59, 2.61, 3.04, 3.1], "N": [3.23, 3.28, 3.32]}, "guest_Voronoi_volume_A3": 15.7, "largest_move_of_the_host_A": 0.22, "guest_Bader_charge_e": -1.02, "guest_Hirshfeld_moment_muB": 0.0, "segregation_energy_eV": -1.3}, "PBEsol": {"guest_Hirshfeld_moment_muB": 0.0}, "RPBE": {"guest_Hirshfeld_moment_muB": 0.0}}, {"form": "in place of Ru, 0.4 Å from the plane", "such_places_per_nm2": 0.61, "r²SCAN": {"site_without_the_guest": {"neighbours": "1 Ti at a mean 2.38 Å, 6 Al at a mean 2.62 Å and 4 Ru at a mean 3.07 Å", "Voronoi_volume_A3": 14.3}, "guest_off_that_site_A": 0.89, "guest_to_neighbours_A": {"Ti": [2.35, 2.47, 2.49], "Al": [2.4, 2.83, 3.0], "Ru": [2.51], "N": [3.15, 3.27, 3.32]}, "guest_Voronoi_volume_A3": 15.5, "largest_move_of_the_host_A": 0.32, "guest_Bader_charge_e": -1.04, "guest_Hirshfeld_moment_muB": 0.0, "segregation_energy_eV": -1.24}}, {"form": "in place of Ru, 0.5 Å from the plane", "such_places_per_nm2": 0.61, "r²SCAN": {"site_without_the_guest": {"neighbours": "1 Ti at a mean 2.37 Å, 6 Al at a mean 2.61 Å and 4 Ru at a mean 3.02 Å", "Voronoi_volume_A3": 14.3}, "guest_off_that_site_A": 1.0, "guest_to_neighbours_A": {"Ti": [2.33, 2.45, 2.51], "Al": [2.34, 2.82], "Ru": [2.37], "N": [3.17, 3.17, 3.39]}, "guest_Voronoi_volume_A3": 15.1, "largest_move_of_the_host_A": 0.21, "guest_Bader_charge_e": -1.08, "guest_Hirshfeld_moment_muB": 0.0, "segregation_energy_eV": -1.22}}, {"form": "in place of Ru, 1.0 Å from the plane", "such_places_per_nm2": 0.61, "r²SCAN": {"site_without_the_guest": {"neighbours": "3 Ti at a mean 2.71 Å, 6 Al at a mean 2.66 Å and 4 Ru at a mean 3.04 Å", "Voronoi_volume_A3": 14.4}, "guest_off_that_site_A": 0.59, "guest_to_neighbours_A": {"Ti": [2.36, 2.39, 2.61], "Ru": [2.56], "Al": [2.74, 2.9, 2.91, 3.03, 3.2, 3.35], "N": [3.17, 3.32, 3.36]}, "guest_Voronoi_volume_A3": 15.8, "largest_move_of_the_host_A": 0.23, "guest_Bader_charge_e": -0.92, "guest_Hirshfeld_moment_muB": 0.0, "segregation_energy_eV": -1.12}}, {"form": "in place of Ru, 0.5 Å from the plane", "such_places_per_nm2": 0.61, "r²SCAN": {"site_without_the_guest": {"neighbours": "2 Ti at a mean 2.59 Å, 6 Al at a mean 2.65 Å, 4 Ru at a mean 3.12 Å and 3 N at a mean 3.82 Å", "Voronoi_volume_A3": 14.6}, "guest_off_that_site_A": 0.82, "guest_to_neighbours_A": {"Ti": [2.39, 2.42, 2.48], "Al": [2.57, 2.6, 3.02, 3.05], "Ru": [2.62], "N": [2.87]}, "guest_Voronoi_volume_A3": 15.6, "largest_move_of_the_host_A": 0.25, "guest_Bader_charge_e": -1.01, "guest_Hirshfeld_moment_muB": 0.0, "segregation_energy_eV": -1.08}}, {"form": "in place of Ru, 0.5 Å from the plane", "such_places_per_nm2": 0.61, "r²SCAN": {"site_without_the_guest": {"neighbours": "6 Al at a mean 2.65 Å, 3 Ti at a mean 2.75 Å, 4 Ru at a mean 3.02 Å and 1 N at a mean 3.34 Å", "Voronoi_volume_A3": 14.3}, "guest_off_that_site_A": 0.63, "guest_to_neighbours_A": {"Ti": [2.35, 2.39, 2.65], "Ru": [2.46], "Al": [2.72, 2.83, 2.93, 3.0, 3.15, 3.35], "N": [2.88]}, "guest_Voronoi_volume_A3": 15.4, "largest_move_of_the_host_A": 0.25, "guest_Bader_charge_e": -0.92, "guest_Hirshfeld_moment_muB": 0.0, "segregation_energy_eV": -1.03}}, {"form": "in place of Ru, 3.4 Å from the plane (the tightest site)", "such_places_per_nm2": 0.61, "r²SCAN": {"site_without_the_guest": {"neighbours": "8 Al at a mean 2.55 Å and 6 Ru at a mean 3.01 Å", "Voronoi_volume_A3": 12.9}, "guest_off_that_site_A": 0.55, "guest_to_neighbours_A": {"Al": [2.3, 2.64, 2.67, 2.68, 2.79], "Ru": [2.55, 2.57, 2.6]}, "guest_Voronoi_volume_A3": 14.2, "largest_move_of_the_host_A": 0.31, "guest_Bader_charge_e": -0.93, "guest_Hirshfeld_moment_muB": 0.0, "segregation_energy_eV": -0.13}}], "lowest_form": {"segregation_energy_eV": {"r²SCAN": -1.3, "PBEsol": -1.47, "RPBE": -1.31}, "agreement": "The methods agree on the sign. In r²SCAN, PBEsol and RPBE the interface binds the guest. They span 0.17 eV, or 12% of the largest."}, "cohesion": {"method": "The cell is parted between its two materials by 13 Å of vacuum, with a dipole correction, and relaxed. The change in the work of separation is the guest's energy on the faces less that in its lowest form at the interface (Rice and Wang's measure), so a positive one strengthens it and a negative one embrittles it. This is ideal brittle parting, with no plasticity, and it matters only as far as the guest gathers there. r²SCAN relaxed 3 of the potential's forms on the faces. The two materials stay joined at the cell's second interface.", "lab_check": "This sort missed its lab check, of the sign of a guest's effect on adhesion. With the guest in the lowest form that counted on either face, r²SCAN (in some cases r²SCAN+rVV10) had the right sign in 12 of 13 cases where it lowers a measured adhesion, and in 6 of 11 where it raises one (3 of 11 before we found values on oxides' faces unsound, and stopped counting them). With the guest kept on the wire's face those were 9 of 13 and 9 of 11. Most of the measurements are loose, and a bare face can be far more reactive than a real one.", "doubts": ["Some of these results are doubtful; see the notes after them."], "with_the_guest_on_the_face_of_the_wire": {"form": "1.8 Å beyond the outermost plane of the face of RuAl, with one Ru site left empty 2.5 Å away", "r²SCAN": {"site_without_the_guest": {"neighbours": "6 Al at a mean 2.58 Å and 4 Ru at a mean 2.99 Å"}, "guest_off_that_site_A": 2.55, "guest_to_neighbours_A": {"Al": [2.28], "Ru": [2.45]}, "largest_move_of_the_host_A": 0.14, "guest_Bader_charge_e": -0.75, "guest_Hirshfeld_moment_muB": 0.02, "change_in_work_function_eV": 0.05, "segregation_energy_eV": -4.69}, "PBEsol": {"guest_Hirshfeld_moment_muB": 0.0}, "RPBE": {"guest_Hirshfeld_moment_muB": 0.0}, "change_in_work_of_separation_eV_per_guest": {"r²SCAN": -3.4, "PBEsol": -2.95, "RPBE": -3.22}, "at_this_coverage": {"r²SCAN": {"J_m2": -0.33, "percent_of_the_clean_work": -7.1}}, "agreement": "The methods agree on the sign. In r²SCAN, PBEsol and RPBE it lowers the work of this parting, which isn't the easiest. They span 0.45 eV, or 13% of the largest."}, "with_the_guest_on_the_face_of_the_other_material": {"form": "1.8 Å beyond the outermost plane of the face of TiN, with one Ru site left empty on the other face", "r²SCAN": {"site_without_the_guest": {"neighbours": "6 Al at a mean 2.58 Å and 4 Ru at a mean 2.99 Å"}, "guest_to_neighbours_A": {"Ti": [2.5, 2.51, 2.51], "N": [3.34, 3.38, 3.39]}, "largest_move_of_the_host_A": 0.1, "guest_Bader_charge_e": -0.81, "guest_Hirshfeld_moment_muB": 0.09, "change_in_work_function_eV": -0.06, "segregation_energy_eV": -5.98}, "PBEsol": {"guest_Hirshfeld_moment_muB": 0.07}, "RPBE": {"guest_Hirshfeld_moment_muB": 0.08}, "change_in_work_of_separation_eV_per_guest": {"r²SCAN": -4.69, "PBEsol": -4.32, "RPBE": -4.46}, "at_this_coverage": {"r²SCAN": {"J_m2": -0.46, "percent_of_the_clean_work": -9.8}}, "agreement": "The methods agree on the sign. In r²SCAN, PBEsol and RPBE it lowers the work of separation of the interface. They span 0.37 eV, or 8% of the largest."}, "notes_on_the_results": {"doubts": ["In r²SCAN, PBEsol and RPBE, on the faces, the cell without the guest is magnetic, and the guest can change its moments.", "The clean RuAl parts more easily within itself, so this isn't where the joint would break, and its own atoms may also gain by staying on the other face."]}}, "structure": {"about": "The lowest form at the interface, relaxed in r²SCAN, in Å, from the guest outwards. The interface is normal to z.", "cell": [[-2.983, 8.436, 0.0], [-17.896, -4.218, 0.0], [0.049, 0.296, 22.402]], "atoms": "Cl 0.00 0.00 0.00; Ti -0.31 -1.65 1.71; Ti -1.23 1.23 1.67; Ti 1.77 0.64 1.67; Ru 2.50 0.02 -0.57; Al 0.98 2.23 -0.89; Al 1.00 -2.30 -0.75; Al 0.85 0.08 -2.91; Al -2.26 -1.99 -0.76; N -1.57 -0.45 2.79; N 1.40 -1.05 2.77; N 0.42 1.78 2.77; Al -2.35 2.23 -0.78; Ru -0.69 -2.00 -2.77; Al -2.26 0.12 -2.76; Ru -0.71 2.18 -2.82; Ti -3.25 -1.03 1.64; Ti 2.70 -2.20 1.65; Ru -3.82 0.19 -0.49; Ti 0.77 3.51 1.61; Ti 0.11 0.08 4.00; Ru 2.27 -2.03 -2.82; Ru -0.65 4.07 -0.54; Ru -0.75 -4.07 -0.54; Ru 2.29 2.16 -2.91; N -0.57 -3.28 2.82; N -2.53 2.39 2.77; Al 3.88 -2.08 -0.82; Al 3.83 2.12 -0.96; N 3.41 1.18 2.75; Ti 0.76 -4.35 1.56; Ti -2.23 -3.82 1.56; Al 3.80 0.06 -2.88; Ti -4.13 1.80 1.65; Ti 4.66 0.01 1.54; Ti -1.89 -2.12 4.01; Ru 2.30 4.31 -0.58; Ru -0.74 0.11 -4.89; Ti -2.84 0.66 4.00; Ti 1.12 -2.73 4.00; Ti 3.74 2.88 1.61; Ti -0.88 2.91 3.96; Ti 2.08 2.31 3.96; Ti 3.10 -0.53 3.95; Al 0.78 -4.15 -2.77; Ru -3.74 -1.95 -2.78; Ru -3.75 2.24 -2.80; Al 0.81 4.30 -2.82; N -3.54 -2.69 2.81; N -4.49 0.15 2.83; N 2.42 -3.86 2.80; Al 0.77 -2.00 -4.94; Al -2.25 -4.07 -2.75; N 2.45 3.98 2.77; N 4.40 -1.66 2.71; Ru 5.43 0.09 -0.70; Ru 2.28 0.09 -4.98; N -0.22 -1.60 5.24; N -1.21 1.21 5.23; Al 0.77 2.20 -4.99; N 1.78 0.60 5.21; Ru -3.78 -4.02 -0.52; Al -5.27 -1.87 -0.78; Al -2.23 -1.98 -4.89; Al -2.23 2.23 -4.92; Al -5.34 2.31 -0.76; Al -5.26 0.16 -2.76; Ru -3.73 0.13 -4.88; N -3.20 -0.99 5.25; N 0.79 3.42 5.21; N 2.78 -2.21 5.21; Ti -6.09 -0.38 1.61; Ru 5.26 -2.02 -2.88; Ti -5.18 -3.28 1.60; Ru -0.74 -4.09 -4.86; Al 3.74 4.32 -2.88; Ru 5.23 2.20 -3.00; Ti -4.87 -1.54 3.99; Ti -3.86 3.49 3.97; Al 3.76 -2.01 -4.99; Ru -0.71 4.32 -4.90; Ti 5.75 -2.80 1.58; Ti 4.12 -3.32 3.95; Ti 5.08 1.68 3.91; Al 3.74 2.21 -5.08; Ru 5.13 4.25 -0.63; Ti 0.44 1.73 6.46; Ti -1.52 -0.46 6.52; Ti 1.47 -1.08 6.48; N -5.48 2.96 2.78; N -2.20 -3.81 5.25; Ru -6.90 0.21 -0.58; N 5.44 3.36 2.71; N -4.19 1.82 5.24; Ru 2.26 4.31 -4.97; N 6.39 0.55 2.70; N -2.20 4.03 5.23; N 3.78 2.81 5.17; N 4.77 0.00 5.17; Ti -3.84 -4.36 3.97; Al 0.74 0.12 -7.03; Al 6.81 -1.99 -0.87; Al 6.70 2.25 -1.07; Al -5.25 -4.05 -2.76; Ti -5.82 1.29 4.01; Ti 4.12 4.49 3.92; Ru 5.24 0.10 -5.01; Ti -0.53 -3.27 6.49; Ti 6.77 2.23 1.56; Ti 6.07 -1.13 3.89; Ru -0.74 -1.98 -7.01; Al -2.23 0.12 -6.99; Ti -2.55 2.35 6.48; N -6.49 -2.08 2.74; Ti 3.45 1.13 6.41; Al 6.76 0.11 -2.93; Ru -3.74 -4.09 -4.87; Ru -0.73 2.24 -7.06; Al -5.22 -1.98 -4.94; Al -5.22 2.24 -4.91; Ru -6.73 -1.93 -2.86; Ru -6.75 2.27 -2.80; Ti -7.09 2.41 1.66; Ru 2.25 -1.98 -7.07; N 0.16 0.07 7.70; Ru 2.23 2.23 -7.12; Ru -6.75 -3.97 -0.52; Ti -3.53 -2.67 6.48; Ti 5.83 5.02 1.55; N -5.48 -4.91 2.76; Ti 7.71 -0.58 1.54; Ti -4.52 0.14 6.49; Ti 2.46 3.93 6.44; Ti 2.47 -3.90 6.46; N -7.44 0.74 2.79; Ti 4.44 -1.68 6.44; N -5.18 -3.21 5.22; Al 3.74 0.12 -7.10; N -6.18 -0.39 5.22; Al 0.77 -4.09 -6.95; Ru -3.73 -2.00 -7.02; N -0.87 2.86 7.63; N -1.83 -2.14 7.71; N 2.14 2.25 7.60; N 7.43 -2.29 2.70; Ru -3.71 2.23 -7.01; N 5.76 -2.81 5.18; N 1.17 -2.78 7.67; N -2.88 0.69 7.70; N 3.17 -0.55 7.65; Ru 8.28 0.26 -0.63; Al 0.76 4.35 -7.04; Ru -6.71 0.14 -4.92; Al -2.22 -4.10 -6.92; Ru 5.23 4.33 -5.01; Al 6.67 4.36 -2.92; Al -8.30 -1.83 -0.94; Al 6.73 -2.00 -5.03; Ti -8.12 -2.67 1.60; Al -8.36 2.31 -0.77; Al 6.73 2.22 -5.09; Al -5.20 0.11 -7.01; Al -8.25 0.18 -2.85; Ti -6.82 -3.76 3.94; N 6.75 2.21 5.15; Ti -7.82 -0.94 3.93; Ru 8.21 -1.98 -2.90; Ti 1.87 0.59 8.76; Ti 7.11 3.86 3.90; Ti -1.19 1.21 8.82; Ti -0.09 -1.61 8.87; Ru 8.21 2.27 -2.99; Ti 8.08 1.07 3.92; Ti -5.54 2.98 6.51; Ti 5.43 3.35 6.43; Ru 5.23 -1.99 -7.13; Ti 6.44 0.54 6.39; Ti -7.13 -5.42 1.56; Al 3.74 4.33 -7.11; Ru 7.98 4.40 -0.67; Ru 5.24 2.22 -7.16; Ru -0.76 0.15 -9.13; Ti -9.05 0.22 1.54; N -7.17 2.43 5.23; N -4.86 -1.51 7.68; N 5.76 5.02 5.16; N 8.44 2.75 2.68; Ru -6.71 -4.09 -4.93; N -3.87 3.48 7.69; N 5.12 1.67 7.59; N 7.75 -0.60 5.15; N 4.14 -3.38 7.65; Al 0.71 -1.94 -9.14; Ti -6.53 -2.05 6.46; Ru 2.21 0.17 -9.18; Ti 0.82 3.32 8.81; Ti -3.15 -1.01 8.86; Ti 2.84 -2.20 8.81; Al 0.72 2.27 -9.22; Ru -6.74 -6.17 -2.85; Al -2.26 -1.99 -9.08; Al -8.19 -4.06 -2.85; Ru 8.22 0.12 -5.00; Al -5.22 -4.12 -6.98; Al -2.22 2.24 -9.14; N -3.89 -4.34 7.71; N 7.47 5.54 2.74; N 4.10 4.46 7.63; N -5.90 1.30 7.66; Al 6.73 0.11 -7.12; N 9.41 -0.08 2.72; Ti -5.53 -4.87 6.47; Al -8.18 -1.98 -5.03; Al 9.60 -1.92 -0.84; N 6.11 -1.15 7.61; Ru -3.71 0.10 -9.12; Al -8.21 2.24 -4.95; Ti -8.81 1.88 3.97; Ti -2.21 -3.82 8.83; Ti -2.17 3.95 8.79; Ti -7.52 0.75 6.43; Ru -0.72 -4.08 -9.02; Ru -6.69 2.21 -7.03; Ru -6.69 -2.01 -7.09; Ti -4.26 1.82 8.85; Ti 3.80 2.76 8.84; N -8.17 -2.61 5.18; Ti 9.07 -1.73 3.92; Ti 4.86 0.01 8.78; Ti 7.40 -2.27 6.40; Al 3.70 -1.94 -9.23; Ru 2.23 -4.05 -9.12; Al 3.72 2.25 -9.26; N -7.17 -5.42 5.18; Ru 2.23 4.37 -9.20; N -9.16 0.20 5.18; Ru 5.21 0.13 -9.23; Ru -3.70 -4.15 -9.03; Al -5.15 2.20 -9.10; Al 6.74 4.32 -7.11; Ti -5.22 -3.14 8.80; Al -5.20 -2.04 -9.16; Al -8.17 0.10 -7.06; Ti -6.22 -0.39 8.84; Ti 5.75 -2.81 8.80; Ru -9.69 0.13 -4.99; Ti 8.39 2.76 6.43; N -6.86 -3.73 7.66; N -7.86 -0.91 7.64; Ru 8.22 -2.01 -7.14; N 7.05 3.89 7.62; Al 9.70 -1.99 -5.01; Ru 8.23 2.21 -7.15; N 8.08 1.09 7.59; Al 0.62 0.21 -11.19; Ti 7.39 5.56 6.39; Ru -0.88 -1.67 11.09; Ru -0.70 2.62 10.96; Ru 2.10 -1.57 10.99; Ru -6.66 0.07 -9.16; Ti 6.76 2.23 8.83; Al -2.29 0.14 -11.14; Ti 9.41 -0.05 6.41; Ru 5.25 4.32 -9.22; Ru 2.24 2.64 10.94; Al -8.18 -4.12 -7.08; Ti 5.69 5.04 8.76; Al 6.72 -1.99 -9.27; Al 6.75 2.19 -9.27; Ti -7.28 2.40 8.85; Ti 7.76 -0.57 8.77; Al 3.65 0.52 11.16; Al 0.70 -3.97 -11.06; Ru -3.73 -1.85 11.03; N -8.89 1.89 7.61; Ru -3.55 2.61 11.02; Al -2.20 -4.13 -10.94; N 9.03 -1.74 7.58; Al 0.68 4.46 -11.19; Ru -6.67 -4.17 -9.16; Ru 5.18 -1.62 10.89; Ru -9.67 2.20 -7.10; Al -5.09 0.04 -11.17; Ti -8.17 -2.53 8.80; Ru 8.23 0.07 -9.23; Ru 5.27 2.53 10.93; Al -8.13 2.16 -9.16; Al -8.15 -2.05 -9.25; Ti -7.26 -5.43 8.78; Al 3.81 4.63 11.18; Ti -9.24 0.22 8.74; Ru -6.60 -1.85 10.92; Al -5.10 -4.28 -11.07; Ru -6.41 2.44 11.06; Al 6.72 0.41 11.14; Ru -9.63 0.06 -9.21; Al 9.75 -2.05 -9.26; Al -7.98 0.31 11.16; Ru 8.29 -1.80 10.88; Al 6.90 4.55 11.16; Ru 8.32 2.42 10.91; Al -8.10 -3.96 11.17; Ru -9.43 2.41 10.97"}, "run_times": ["relaxations with the learned potential PET-MAD, which propose the guest's sites, 3 runs (128 to 303 atoms): 54 to 804 s each on 16 vCPUs (AMD EPYC, Intel Xeon).", "r²SCAN relaxation, 2 runs (128 atoms): 128 to 371 s each on 8 vCPUs (AMD EPYC, Intel Xeon).", "r²SCAN single point, with a search for lower electronic states, in the DFT code, 11 runs (128 to 303 atoms): 37 to 254 s each on one H200.", "r²SCAN single point, with a search for lower electronic states, in the DFT code (128 atoms): 346 s on 16 vCPUs (Intel Xeon).", "PBEsol stresses of the perfect crystal, for its lattice, in the DFT code (2 atoms): 5 s on 16 vCPUs (AMD EPYC).", "PBEsol single point, with a search for lower electronic states, in the DFT code (128 atoms): 132 s on 16 vCPUs (AMD EPYC).", "PBEsol single point, with a search for lower electronic states, in the DFT code, 6 runs (128 to 303 atoms): 22 to 66 s each on one H200.", "RPBE stresses of the perfect crystal, for its lattice, in the DFT code (2 atoms): 5 s on 16 vCPUs (AMD EPYC).", "RPBE single point, with a search for lower electronic states, in the DFT code (128 atoms): 197 s on 16 vCPUs (AMD EPYC).", "RPBE single point, with a search for lower electronic states, in the DFT code, 3 runs (128 to 303 atoms): 24 to 60 s each on one H100.", "r²SCAN relaxation, 7 runs (303 atoms): 16 to 94 s each on one H200.", "r²SCAN relaxation, 8 runs (303 atoms): 545 to 805 s each on 16 vCPUs (AMD EPYC).", "RPBE single point, with a search for lower electronic states, in the DFT code, 3 runs (303 atoms): 45 to 67 s each on one H200.", "r²SCAN single point, with a search for lower electronic states, in the DFT code (303 atoms): 256 s on one H100."]}